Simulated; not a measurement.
{"formula": "Mn7SiO12", "space_group": "I4_1/acd", "property": "the elastic constants, and the bulk, shear and Young's moduli", "method": {"name": "small strains, starting from the crystal as relaxed in PBE+U (U = 3.9 eV on Mn)", "program": "our DFT code", "run_in": "PBE+U", "as_run": ["Our DFT code strained the relaxed crystal, in PBE+U."], "in_general": "The cell is strained slightly along each independent direction, its atoms are relaxed, and the elastic constants are read from the stresses, in the ground state's own method and magnetic order. The moduli are Hill's means for a dense polycrystal at 0 K. They say how a perfect crystal gives at first, and nothing of when it yields or breaks. Our DFT code, VASP or ABINIT gives the forces and stresses, and our own scripts fit the constants to them. Outside our DFT code they also relax the atoms, and they correct VASP's stress for its cutoff."}, "notes": ["Our DFT code strained the relaxed crystal, in PBE+U."], "values": {"bulk_modulus_in_GPa": 152, "shear_modulus_in_GPa": 47, "Young's_modulus_in_GPa": 128}, "structure": {"origin_choice": 2, "cell": {"a": 9.604, "c": 19.027}, "sites": [["Mn", "8b", 0, 0.25, 0.125], ["Mn", "16c", 0, 0, 0], ["Mn", "16e", 0.0331, 0, 0.25], ["Mn", "16f", 0.2334, 0.4834, 0.125], ["Si", "8a", 0, 0.25, 0.375], ["O", "32g", 0.0801, 0.1363, 0.9247], ["O", "32g", 0.1063, 0.1029, 0.6952], ["O", "32g", 0.143, 0.0759, 0.0571]], "relaxed_in": "PBE+U (U = 3.9 eV on Mn)", "starting_structure": "a measured one from the Crystallography Open Database"}, "notes_on_the_results": {"notes": ["Elastic constants in GPa (atoms relaxed under strains of about 1%, x along a and y in the plane of a and b): C₁₁ = 237, C₁₂ = 103, C₁₃ = 108, C₃₃ = 261, C₄₄ = 51.2, C₆₆ = 19.6.", "A polycrystal, by Hill's mean: bulk modulus 152 GPa, shear modulus 47.1 GPa, Young's modulus 128 GPa, Poisson's ratio 0.36."]}, "run_times": {"this_calculation": ["Our DFT code, PBE+U relaxation in a fixed cell for the elastic constants, 4 runs (80 atoms, 5×5×5 k-mesh, spin-polarised): from 25 min to 46 min (both of those: 9 steps) on 32 vCPUs, summing to 2.4 h.", "Our DFT code, PBE+U relaxation in a fixed cell for the elastic constants (80 atoms, 5×5×5 k-mesh, spin-polarised, 3 steps): 13 min on 16 vCPUs (Intel Xeon).", "Our DFT code, PBE+U single point for the elastic constants (80 atoms, 5×5×5 k-mesh, spin-polarised): 6.0 min on 16 vCPUs (Intel Xeon).", "Together these used 82 vCPU-hours."]}}